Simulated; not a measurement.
{"formula": "K2HgNp3O12", "space_group": "C2/m", "property": "band gap", "method": {"name": "HSE06, without phonons or spin–orbit coupling", "program": "dft", "known_error": "We have no test on such magnets, and in our tests on four magnetic dioxides of actinides HSE06 missed the measured gap by 0.3 eV on average."}, "notes": ["The least direct gap is taken within one spin.", "Spin–orbit coupling, which is left out, splits a partly filled f shell, and may change this gap markedly.", "Coordinates of k are in the reciprocal axes of the conventional cell.", "The remaining notes are on the crystal's structure and ground state.", "A partly filled 5f shell has several states in r²SCAN, and a calculation can end in one that is up to 0.1 eV per atom above the lowest, with another gap and another ranking of the magnetic orders. An order of the 5f electrons can distort a crystal far more here than it really does: in our tests it strained a cubic one by 3.5%.", "The ground state's moments on neptunium are the spins alone, without the orbital moments that spin–orbit coupling brings. The real moments on neptunium, and their order, may be quite different, or they may vanish.", "r²SCAN puts the filled 5f levels of neptunium too high and the empty ones too low, so the real gap may be much wider than r²SCAN's, as it was by 1.5 to 2 eV in our tests of three dioxides.", "r²SCAN can choose the wrong magnetic order, or give one to a crystal that really has none."], "caution": "The crystal's structure or ground state is in some doubt; see the notes after the results.", "structure": {"cell": {"a": 13.017, "b": 7.907, "c": 7.082, "beta": 118.42}, "sites": [["K", "4i", 0.3344, 0, 0.558], ["Hg", "2a", 0, 0, 0], ["Np", "2c", 0, 0, 0.5], ["Np", "4e", 0.25, 0.25, 0], ["O", "4i", 0.0847, 0, 0.3213], ["O", "4i", 0.2553, 0, 0.112], ["O", "8j", 0.1134, 0.1876, 0.6878], ["O", "8j", 0.1457, 0.304, 0.09]], "relaxed_in": "r²SCAN", "starting_structure": "a calculated one from the Alexandria database"}, "values": {"band_gap_eV": 2.67, "gap_type": "between opposite spins", "valence_top_at": "zone-boundary point k = (1, 0, −0.5)", "conduction_bottom_at": "Γ", "least_direct_gap_eV": 2.7, "least_direct_gap_at": "zone-boundary point k = (1, 0, −0.5)", "band_gap_with_spin_orbit_eV": null}, "ground_state": {"method": "r²SCAN", "program": "dft", "energy_above_hull_meV_per_atom": 58, "band_gap_eV": 0.8, "band_gap_with_spin_orbit_eV": 0.56, "magnetic_order": "ferromagnetic", "kind_of_order_is_decided_in_this_method": false}, "notes_on_the_results": {"notes": ["The valence top is in the minority spin, and the conduction bottom in the other.", "HSE06 with spin–orbit coupling isn't set up here for magnets. The change that the coupling makes in r²SCAN would leave a gap of 2.43 eV, but what it does to this partly filled shell there needn't hold in HSE06.", "The remaining notes are on the crystal's structure and ground state.", "The crystal's relaxation moved far from the starting structure.", "The crystal's relaxation began in space group R-3m with 18 atoms in the primitive cell, and didn't keep that symmetry.", "The magnetic order is undecided, since the lowest states are too close to rank with confidence."]}, "run_times": {"this_property": ["HSE06 single point with band energies, 2 runs (18 atoms, 3×3×3 k-mesh, bands at 5 k-points, spin-polarised): 3.6 to 5.0 min each on 16 vCPUs.", "PBEsol+U single point, 2 runs (18 atoms, 2×2×2 k-mesh, spin-polarised): 38 to 51 s each on 4 vCPUs (Intel Xeon).", "PBEsol+U search for the lowest filling of the orbitals (18 atoms, 2×2×2 k-mesh, spin-polarised, light settings): 5.7 min on 4 vCPUs (Intel Xeon).", "Together these used 2.8 vCPU-hours."]}}